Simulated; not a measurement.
{"formula": "Ba2CaZn3F12", "space_group": "R-3m", "property": "elastic stiffness", "method": {"name": "r²SCAN, from the stresses under small strains with the atoms relaxed, at 0 K", "program": "dft", "known_error": "In our tests of r²SCAN on semiconductors and insulators without moments, the bulk modulus was typically 6% from the measured one (167 crystals), and the shear modulus 4%, mostly too high (57)."}, "notes": ["The remaining notes are on the crystal's structure and ground state.", "The gap of a halide in r²SCAN is typically 25 to 35% too narrow, by our tests."], "caution": "Some of these results are doubtful; see the notes after them.", "values": {"bulk_modulus_GPa": null, "shear_modulus_GPa": null, "young_modulus_GPa": null, "poisson_ratio": null, "elastically_stable": null, "elastic_constants_GPa": null, "density_g_per_cm3": 4.78}, "structure": {"cell": {"a": 7.255, "c": 16.894}, "sites": [["Ba", "6c", 0, 0, 0.3879], ["Ca", "3a", 0, 0, 0], ["Zn", "9d", 0.5, 0, 0.5], ["F", "18h", 0.1376, 0.8624, 0.1401], ["F", "18h", 0.1484, 0.8516, 0.7132]], "relaxed_in": "r²SCAN", "starting_structure": "a calculated one from the Alexandria database"}, "ground_state": {"method": "r²SCAN", "program": "dft", "energy_above_hull_meV_per_atom": 100, "magnetic_order": "none"}, "notes_on_the_results": {"notes": ["A strain of about 1% moves atoms by up to 0.33 Å, too far for the stresses to be taken as linear in it, so there are no reliable elastic constants. The crystal is very soft along that motion, or unstable. Atoms of the site F1, counting that element's sites in the structure's order, move furthest, one of them roughly along [1−11], under the strain ε₁ = −0.2%, ε₂ = −0.7%, ε₆ = −0.9% (x along a and y in the plane of a and b).", "A linear fit to the stresses all the same gives, in GPa, C₁₁ = 74.8, C₁₂ = 89.2, C₁₃ = 49.3, C₃₃ = 108, C₄₄ = 18.8, C₁₄ = −14.2 (atoms relaxed under strains of about 1%, x along a and y in the plane of a and b). By those the crystal would be mechanically unstable, but such a fit can't show that it is. These numbers may be far off, and don't count as results."]}, "run_times": {"this_property": ["r²SCAN relaxation in a fixed cell for the elastic constants, 4 runs (18 atoms, 4×4×4 k-mesh): from 17 s (7 steps) to 31 s (9 steps) on 16 vCPUs, summing to 94 s."]}}